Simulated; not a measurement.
{"material": "Pmmn Cu₃Al(001) on P6₃/mmc Ti₃Al(0001)", "family": "joints between two conductors", "design": {"substrate": "Ti3Al", "film": "Cu3Al", "fit": 1}, "method": "One abrupt interface between two stoichiometric slabs in vacuum, at 0 K, with the film strained to the substrate. Indices are on the axes of each space group's standard setting. Each crystal was relaxed beforehand in r²SCAN+rVV10 in VASP. The learned potential PET-MAD ranked its faces and endings, and with D3 chose the arrangement, and but for magnetic metals and some other magnets set the film's thinning and inner displacements and each slab's far face, which DFT holds as they are. r²SCAN+rVV10 in our DFT code (PAW, 480 eV, dipole correction) relaxed up to 6 Å on each side of the interface, and the same atoms of each slab alone, for up to three pairs of endings. The values are those of the pair with the highest work of separation less the cost of its two cuts, which is the potential's less what the bare slabs gain in DFT.", "check_against_measurements": {"summary": "The works were compared with published values for 30 pairs. The 6 pairs of solid elements, whose values rest on estimated surface energies, were 0.27 J/m² off (root mean square), but the 24 of a metal on a carbide, nitride or boride, mostly measured as liquid drops and then raised by 28% (the median by which the solid metals' calculated surface energies exceed their liquids' measured surface tensions), were 1.3 J/m² too high on average, and their differences hardly beat predicting none (1.15 against 1.26 J/m²). The work functions of 41 faces, nearly all of elements, were 0.31 eV off, and 0.11 eV too low on average. Works between other compounds, and the distance, are unchecked. About a fifth of the library was added after this comparison: most of its magnets, ordered alloys and semimetals, every crystal of over 24 atoms, and those with Pr, Nd or a noble gas.", "properties": {"work of separation": {"bar": "missed, with an error in a change of 1.18 J/m², against a bar of 0.45 and 1.44 for predicting no change", "least_change_taken_as_resolved": "1.45 J/m²"}, "contact potential": {"bar": "missed, with an error in a change of 0.41 eV, against a bar of 0.30 and 0.82 for predicting no change", "least_change_taken_as_resolved": "0.45 eV"}}}, "warnings": ["Nothing tests how far the two crystals would react in time, or whether this interface could be grown. Other faces, endings or oxygen contents can give very different values."], "substrate": {"formula": "Ti3Al", "space_group": "P6_3/mmc", "lattice_lengths_A": [5.74, 5.74, 4.624], "face": "(0001)", "cells_in_the_ending": 1, "outer_planes_before_relaxing": "Ti₃Al, Ti₃Al at 2.3 Å", "on_the_relaxed_bare_face": "each element's outermost atom lies at a depth of 0.0 Å for Al and 0.1 Å for Ti", "bare_work_function_eV": 4.35}, "film": {"formula": "Cu3Al", "space_group": "Pmmn", "lattice_lengths_A": [4.175, 5.096, 4.498], "face": "(001)", "cells_in_the_ending": 1, "outer_planes_before_relaxing": "Cu₂, CuAl at 0.8 Å, CuAl at 2.3 Å", "on_the_relaxed_bare_face": "each element's outermost atom lies at a depth of 0.0 Å for Cu and 0.6 Å for Al", "note": "The lattice lengths are the unstrained crystal's, and the bare levels the strained film's.", "bare_work_function_eV": 4.81}, "fit": "4 cells of Cu₃Al(001) on 3 of Ti₃Al(0001), with [2-10] along [1-100], in 85.6 Å² and 156 atoms; the film is strained by +3.1% and −2.5% in the plane and +0.3% along its normal", "values": {"work_of_separation_J_per_m2": 3.72, "shortest_distance_across_A": 2.48, "contact_potential_eV": 0.46}, "standard_errors": {}, "definitions": {"work_of_separation_J_per_m2": "The energy to part the interface into two relaxed slabs, with the film still strained.", "shortest_distance_across_A": "The shortest distance between an atom of the substrate and one of the film.", "contact_potential_eV": "The film's work function less the substrate's, on the bare faces that join."}, "search": ["the learned potential PET-MAD, with D3's dispersion, relaxed 32 placings of 2 pairs of endings, and has a work of separation of 4.05 J/m² for this one", "Ti₃Al ends, before relaxing and in one cell of its face, in Ti₃Al, Ti₃Al at 2.3 Å", "Cu₃Al ends, before relaxing and in one cell of its face, in Cu₂, CuAl at 0.8 Å, CuAl at 2.3 Å"], "other_endings": ["in the same DFT with Cu₃Al ending in CuAl, Cu₂ at 0.8 Å, Cu₂ at 2.2 Å, which ranks 0.14 J/m² behind: contact potential +0.20 eV and work of separation 3.61 J/m², with a bare work function of 4.55 eV for Cu₃Al and Cu–Al nearest across (its joined cell's furthest atom, of Al, moved 0.28 Å)"], "bonding": "shortest distance across 2.48 Å (Cu–Al, the film's atom first); contacts within 1.17 times their covalent radii and 0.7 Å of both atoms' shortest: Cu–Al 8.2 per nm² at 2.48–2.77 Å, Cu–Ti 36.2 per nm² at 2.56–3.37 Å, Al–Ti 7.0 per nm² at 2.73–3.07 Å", "structure": {"cell_A": [[0.0, 9.943, 0.0], [-8.611, -4.971, 0.0], [0.0, 0.0, 36.0]], "symbols": "Ti Ti Ti Al Ti Ti Ti Al Ti Ti Ti Al Ti Ti Ti Al Ti Ti Ti Al Ti Ti Ti Al Ti Ti Ti Al Ti Ti Ti Al Ti Ti Ti Al Ti Ti Ti Al Ti Ti Ti Al Ti Ti Ti Al Ti Ti Ti Al Ti Ti Ti Al Ti Ti Ti Al Cu Cu Cu Al Al Cu Cu Cu Cu Cu Cu Al Al Cu Cu Cu Cu Cu Cu Al Al Cu Cu Cu Cu Cu Cu Al Al Cu Cu Cu Cu Cu Cu Al Al Cu Cu Cu Cu Cu Cu Al Al Cu Cu Cu Cu Cu Cu Al Al Cu Cu Cu Cu Cu Cu Al Al Cu Cu Cu Cu Cu Cu Al Al Cu Cu Cu Cu Cu Cu Al Al Cu Cu Cu Cu Cu Cu Al Al Cu Cu Cu Cu Cu Cu Al Al Cu Cu Cu", "substrate_atoms": 60, "positions_from_the_learned_potential_A": [[-4.22, 0.87, 6.63], [-2.87, 3.21, 6.62], [-1.53, 0.88, 6.62], [-5.74, 3.31, 6.52], [-4.32, 4.13, 8.85], [-5.74, 1.68, 8.85], [-7.15, 4.13, 8.85], [-2.87, 1.66, 8.91], [-4.28, 0.85, 11.19], [-2.87, 3.28, 11.19], [-1.46, 0.85, 11.19], [-5.74, 3.31, 11.19], [-4.3, 4.1, 13.51], [-5.78, 1.69, 13.52], [-7.14, 4.17, 13.51], [-2.87, 1.67, 13.48], [-4.29, 0.86, 15.68], [-2.85, 3.26, 15.89], [-1.42, 0.82, 15.65], [-5.73, 3.31, 15.77], [-7.09, 5.85, 6.63], [-5.74, -1.76, 6.62], [-4.4, 5.85, 6.62], [-0.0, 3.31, 6.52], [-7.2, -0.84, 8.85], [-8.61, -3.29, 8.85], [-1.41, 4.13, 8.85], [-5.74, -3.31, 8.91], [-7.15, 5.82, 11.19], [-5.74, -1.69, 11.19], [-4.34, 5.82, 11.19], [-0.0, 3.31, 11.19], [-7.21, -0.8, 13.51], [-8.56, -3.29, 13.51], [-1.43, 4.1, 13.52], [-5.75, 6.62, 13.48], [-7.11, -4.1, 15.96], [-5.72, -1.69, 15.65], [-4.32, 5.84, 15.66], [-8.61, -1.64, 15.77], [-1.35, 5.85, 6.63], [-0.0, 8.18, 6.62], [-7.27, 0.88, 6.62], [-2.87, 8.28, 6.52], [-1.45, 9.1, 8.85], [-2.87, 6.66, 8.85], [-4.28, -0.84, 8.85], [-8.61, 1.66, 8.91], [-1.41, 5.82, 11.19], [-8.61, 3.28, 11.19], [-7.21, 0.85, 11.19], [-2.87, 8.29, 11.19], [-1.49, 9.08, 13.49], [-2.87, 6.69, 13.5], [-4.26, -0.86, 13.5], [-8.6, 1.66, 13.48], [-1.4, 5.8, 15.68], [-0.0, 8.3, 15.66], [-7.21, 0.87, 15.9], [-2.86, -1.65, 15.91], [-3.95, 7.65, 29.48], [-1.79, 8.9, 29.48], [-6.1, -1.04, 28.87], [-3.95, 0.2, 28.97], [-5.03, 7.04, 27.33], [-2.87, 8.28, 27.32], [-5.02, -0.41, 26.61], [-2.88, 0.82, 26.61], [-3.95, 7.66, 25.15], [-1.8, 8.9, 25.15], [-6.1, -1.04, 24.39], [-3.95, 0.2, 24.37], [-5.03, 7.04, 22.95], [-2.88, 8.28, 22.94], [-5.02, -0.42, 22.17], [-2.87, 0.82, 22.17], [-3.95, 7.66, 20.68], [-1.8, 8.9, 20.68], [-6.09, -1.07, 20.0], [-3.96, 0.23, 19.97], [-5.05, 7.03, 18.29], [-2.88, 8.28, 18.46], [-5.06, -0.39, 17.82], [-2.87, 0.84, 17.81], [-8.26, 5.17, 29.48], [-6.09, 6.42, 29.48], [-1.79, 1.44, 28.87], [-8.25, -2.28, 28.97], [-0.72, 9.52, 27.33], [-7.18, 5.79, 27.32], [-0.71, 2.07, 26.61], [-7.18, -1.67, 26.61], [-8.25, 5.18, 25.15], [-6.11, 6.42, 25.15], [-1.8, 1.45, 24.39], [-8.26, -2.28, 24.37], [-0.72, 9.52, 22.95], [-7.18, 5.8, 22.94], [-0.72, 2.07, 22.18], [-7.18, -1.66, 22.18], [-8.26, 5.17, 20.74], [-6.1, 6.42, 20.74], [-1.78, 1.42, 20.01], [-8.27, -2.27, 19.98], [-0.69, 9.54, 18.32], [-7.18, 5.79, 18.57], [-0.73, 2.08, 17.8], [-7.17, -1.67, 17.8], [-1.8, 3.93, 29.48], [-8.25, 0.2, 29.48], [-3.95, 5.17, 28.87], [-1.79, 6.42, 28.97], [-2.87, 3.31, 27.33], [-0.72, 4.55, 27.32], [-2.87, 5.8, 26.61], [-0.73, 7.03, 26.61], [-1.79, 3.93, 25.15], [-8.26, 0.2, 25.15], [-3.95, 5.17, 24.39], [-1.8, 6.42, 24.37], [-2.87, 3.31, 22.95], [-0.72, 4.55, 22.94], [-2.88, 5.8, 22.17], [-0.72, 7.04, 22.17], [-1.79, 3.94, 20.73], [-8.26, 0.2, 20.73], [-3.97, 5.2, 20.01], [-1.79, 6.4, 19.97], [-2.87, 3.31, 18.61], [-0.71, 4.56, 18.14], [-2.87, 5.75, 17.82], [-0.7, 7.03, 17.81], [-6.1, 1.44, 29.48], [-3.94, 2.69, 29.48], [-8.25, 2.69, 28.87], [-6.1, 3.93, 28.97], [-7.18, 0.82, 27.33], [-5.02, 2.07, 27.32], [-7.17, 3.31, 26.61], [-5.03, 4.55, 26.61], [-6.1, 1.45, 25.15], [-3.95, 2.69, 25.15], [-8.26, 2.69, 24.39], [-6.1, 3.93, 24.37], [-7.18, 0.82, 22.95], [-5.03, 2.07, 22.94], [-7.18, 3.31, 22.18], [-5.02, 4.55, 22.18], [-6.09, 1.45, 20.73], [-3.96, 2.69, 20.73], [-8.27, 2.72, 20.01], [-6.09, 3.91, 19.98], [-7.17, 0.83, 18.61], [-5.01, 2.08, 18.13], [-7.18, 3.29, 17.8], [-5.03, 4.56, 17.8]], "relaxed_positions_A": [[-4.22, 0.87, 6.63], [-2.87, 3.21, 6.62], [-1.53, 0.88, 6.62], [-5.74, 3.31, 6.52], [-4.32, 4.13, 8.85], [-5.74, 1.68, 8.85], [-7.15, 4.13, 8.85], [-2.87, 1.66, 8.91], [-4.28, 0.85, 11.19], [-2.87, 3.28, 11.19], [-1.46, 0.85, 11.19], [-5.74, 3.31, 11.19], [-4.29, 4.07, 13.52], [-5.81, 1.68, 13.53], [-7.12, 4.2, 13.53], [-2.87, 1.67, 13.47], [-4.29, 0.86, 15.68], [-2.84, 3.24, 15.9], [-1.43, 0.8, 15.65], [-5.73, 3.31, 15.77], [-7.09, 5.85, 6.63], [-5.74, -1.76, 6.62], [-4.4, 5.85, 6.62], [-0.0, 3.31, 6.52], [-7.2, -0.84, 8.85], [-8.61, -3.29, 8.85], [-1.41, 4.13, 8.85], [-5.74, -3.31, 8.91], [-7.15, 5.82, 11.19], [-5.74, -1.69, 11.19], [-4.34, 5.82, 11.19], [0.0, 3.31, 11.19], [-7.23, -0.78, 13.52], [-8.53, -3.3, 13.53], [-1.46, 4.07, 13.54], [-5.75, 6.62, 13.47], [-7.07, -4.08, 15.94], [-5.71, -1.68, 15.67], [-4.29, 5.84, 15.66], [-8.61, -1.64, 15.78], [-1.35, 5.85, 6.63], [-0.0, 8.18, 6.62], [-7.27, 0.88, 6.62], [-2.87, 8.28, 6.52], [-1.45, 9.1, 8.85], [-2.87, 6.66, 8.85], [-4.28, -0.84, 8.85], [-8.61, 1.66, 8.91], [-1.41, 5.82, 11.19], [-8.61, 3.28, 11.19], [-7.21, 0.85, 11.19], [-2.87, 8.29, 11.19], [-1.49, 9.08, 13.5], [-2.86, 6.69, 13.51], [-4.25, -0.86, 13.5], [-8.59, 1.65, 13.47], [-1.4, 5.8, 15.69], [-0.02, 8.3, 15.65], [-7.22, 0.88, 15.9], [-2.86, -1.65, 15.92], [-3.95, 7.65, 29.51], [-1.79, 8.9, 29.52], [-6.1, -1.04, 28.91], [-3.95, 0.2, 29.01], [-5.02, 7.04, 27.37], [-2.87, 8.28, 27.35], [-5.02, -0.42, 26.65], [-2.88, 0.82, 26.65], [-3.95, 7.66, 25.18], [-1.8, 8.9, 25.18], [-6.1, -1.04, 24.42], [-3.95, 0.2, 24.41], [-5.03, 7.04, 22.99], [-2.87, 8.28, 22.98], [-5.02, -0.43, 22.19], [-2.86, 0.82, 22.19], [-3.95, 7.66, 20.7], [-1.81, 8.89, 20.71], [-6.08, -1.08, 20.01], [-3.97, 0.25, 19.98], [-5.06, 7.01, 18.31], [-2.88, 8.27, 18.46], [-5.05, -0.4, 17.82], [-2.86, 0.83, 17.81], [-8.26, 5.17, 29.51], [-6.09, 6.42, 29.52], [-1.79, 1.44, 28.91], [-8.25, -2.29, 29.01], [-0.72, 9.52, 27.37], [-7.18, 5.79, 27.35], [-0.71, 2.07, 26.65], [-7.18, -1.67, 26.65], [-8.25, 5.17, 25.18], [-6.1, 6.41, 25.18], [-1.8, 1.44, 24.42], [-8.25, -2.29, 24.41], [-0.72, 9.52, 22.99], [-7.18, 5.79, 22.98], [-0.72, 2.06, 22.2], [-7.17, -1.66, 22.2], [-8.26, 5.17, 20.77], [-6.1, 6.42, 20.76], [-1.77, 1.41, 20.01], [-8.27, -2.25, 19.99], [-0.7, 9.53, 18.37], [-7.19, 5.79, 18.59], [-0.73, 2.06, 17.79], [-7.17, -1.67, 17.79], [-1.8, 3.92, 29.51], [-8.25, 0.2, 29.52], [-3.95, 5.17, 28.91], [-1.79, 6.41, 29.01], [-2.87, 3.31, 27.37], [-0.72, 4.55, 27.35], [-2.86, 5.8, 26.65], [-0.73, 7.03, 26.65], [-1.79, 3.93, 25.18], [-8.26, 0.2, 25.18], [-3.95, 5.17, 24.42], [-1.8, 6.41, 24.41], [-2.87, 3.31, 22.99], [-0.72, 4.55, 22.98], [-2.88, 5.8, 22.19], [-0.72, 7.04, 22.2], [-1.79, 3.93, 20.76], [-8.26, 0.2, 20.76], [-3.98, 5.21, 20.01], [-1.77, 6.37, 19.99], [-2.87, 3.3, 18.63], [-0.71, 4.55, 18.16], [-2.87, 5.75, 17.83], [-0.71, 7.04, 17.81], [-6.1, 1.44, 29.51], [-3.94, 2.69, 29.52], [-8.25, 2.68, 28.91], [-6.1, 3.93, 29.01], [-7.18, 0.82, 27.37], [-5.02, 2.06, 27.35], [-7.17, 3.31, 26.65], [-5.03, 4.55, 26.65], [-6.1, 1.44, 25.18], [-3.95, 2.68, 25.18], [-8.26, 2.69, 24.42], [-6.1, 3.93, 24.41], [-7.18, 0.82, 22.99], [-5.03, 2.07, 22.98], [-7.18, 3.3, 22.2], [-5.03, 4.56, 22.2], [-6.09, 1.45, 20.75], [-3.96, 2.69, 20.76], [-8.27, 2.72, 20.01], [-6.09, 3.89, 19.99], [-7.18, 0.82, 18.63], [-5.02, 2.07, 18.15], [-7.18, 3.3, 17.79], [-5.02, 4.56, 17.79]], "largest_force_eV_per_A": 0.011}, "run_times": ["structure search with the learned potential PET-MAD and D3 (156 atoms): 250 s on 16 vCPUs (AMD EPYC).", "r²SCAN+rVV10 relaxation of a slab in our DFT code, 5 runs (60 to 156 atoms): 58 to 470 s each on 16 vCPUs (AMD EPYC, Intel Xeon).", "r²SCAN+rVV10 single point of a slab in our DFT code, 5 runs (60 to 156 atoms): 62 to 486 s each on 16 vCPUs (AMD EPYC, Intel Xeon)."]}